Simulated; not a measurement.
{"material": "amorphous SiO₂/largely crystalline HfO₂ with an oxide layer of 75% Hg and 25% Ta", "family": "dipole layers between amorphous silica and largely crystalline hafnia", "design": {"dopant": "Hg", "codopant": "Ta", "share": 25}, "added_cations_1e14_per_cm2": {"Hg": 5.44, "Ta": 1.81}, "method": "Learned potentials made this structure. NEP89 quenched the two films, and PET-MAD relaxed them, and then, with every mass set to 25 u, melted the middle of the stack at 5000 K, held it at 3200 K for 4.5 ps, cooled it to 1400 K in 9 ps and then to 100 K, and relaxed it. r²SCAN at 500 eV (PAW, Γ point, dipole correction) then relaxed it for up to 12 steps, towards 0.12 eV/Å. Atoms tagged 0 stayed where the potentials put them, and those tagged 2 moved as one body. The undoped stacks' and crystalline oxides' values were calculated beforehand in the DFT code, with the same PAW files. A threshold shift is the vacuum step of a blank, which is the same stack with a layer of HfO₂, less this stack's.", "check_against_measurements": "This method missed its check: for six elements, differences between mean shifts were 0.32 V off, where 0.25 was allowed and predicting no change gives 0.44. That supports a large change's direction, and not its size. The other quantities are unchecked. No measured shift was compared for Hg.", "limits": "There is no silicon channel, gate metal or fixed charge, and the layer was put at the interface by hand. The potentials have no explicit long-range electrostatics. PET-MAD's energies favour large dipoles more than r²SCAN's do, so it probably exaggerates differences between layers. The slab's free faces can set its gap. The melt's height is fixed by an assumed volume for each oxide, which the added thickness mostly repeats.", "note": "This is one small glass. Its step scatters from glass to glass by 0.6 to 1.2 V, depending on the layer, so only the mean of many is a prediction. A state's shares are as the DFT code divides it among the atoms, and another division would give other shares.", "zero_of_the_shifts": "The blank only adds HfO₂ to HfO₂, which should shift nothing, yet its vacuum step lies 0.26 ± 0.05 V from that of the stack with no layer, for an unknown cause. So the zero of these shifts is unsure by about that much, and those from the blank were mostly more negative than the measured ones.", "r2SCAN": {"vacuum_step_hafnia_less_silica_eV": -1.77, "slab_gap_eV": 2.574, "highest_filled_state_shares": {"Si": 0.03, "O": 0.86, "Hf": 0.01, "Hg": 0.1, "Ta": 0.0}, "lowest_empty_state_shares": {"Si": 0.02, "O": 0.35, "Hf": 0.02, "Hg": 0.61, "Ta": 0.0}, "threshold_shift_V": 0.076, "largest_force_left_eV_per_angstrom": 0.083, "dopants": {"Hg": {"effective_coordination_number": 2.91, "oxygen_bond_angstrom": 2.284, "share_of_its_oxygens_on_Si": 0.73, "share_of_its_oxygens_on_Hf": 0.33}, "Ta": {"effective_coordination_number": 4.92, "oxygen_bond_angstrom": 1.932, "share_of_its_oxygens_on_Si": 0.56, "share_of_its_oxygens_on_Hf": 0.22}}, "Si_O_Si_bridges": 39, "oxygens_on_one_Si": 18, "O_O_bonds": 1}, "structure_from_the_learned_potentials": {"cell_angstrom": [10.5, 10.5, 29.0], "elements": "Si O O O O O Si O O O O O Si Si O Si O O O Si O O O Si O Si Si Si O O Si Si O Si Si Si O O O Si Si O Si O O Si O O O O O Si O Si O O O O Si O Si O Si O O O O O O O O O O O O O O O Hf Hf O O O O O Hf Hf Hf Hf O O O O O O O Hf O Hf Hf O Hf O Hf Hf O O O O O Hf O O O O O O Hf O O O Hf O O Hf Hf O Hf O O Hf O Hf Hf O Hf O O O O O O Hf Hf O O Hg Ta O Hg O Hg O Ta Hg O O O Hg O O Hg O", "tags": "1101111100111111100001001000011101100010000010000010101010100010111001111112221212212121112122112122222122211121121221121211111222122122111222111111111111111111111", "positions_angstrom": [[0.542, 1.89, 11.366], [6.019, 5.385, 13.956], [5.498, 1.942, 7.629], [0.804, 7.927, 17.849], [10.164, 5.632, 11.156], [3.658, 7.412, 10.043], [2.461, 6.668, 9.263], [1.952, 5.515, 12.716], [8.62, 5.064, 6.529], [3.021, 6.167, 7.835], [1.724, 0.806, 11.134], [7.9, 4.432, 11.152], [4.803, 8.493, 10.429], [5.387, 2.267, 16.559], [7.495, 7.812, 13.671], [5.759, 5.107, 15.595], [5.612, 7.978, 11.743], [2.45, 4.68, 5.626], [6.457, 4.384, 7.858], [3.416, 8.642, 6.09], [3.221, 0.674, 7.269], [8.413, 5.828, 8.999], [1.993, 8.897, 6.886], [6.089, 3.212, 6.806], [4.429, 2.647, 17.852], [8.752, 9.887, 7.151], [2.376, 6.126, 6.32], [6.188, 8.374, 7.641], [5.011, 3.895, 5.803], [3.806, 1.665, 9.757], [1.129, 4.995, 11.396], [3.359, 0.808, 11.092], [9.232, 0.253, 5.852], [8.627, 5.761, 10.601], [6.92, 3.658, 12.186], [0.744, 7.982, 7.412], [3.233, 3.182, 7.622], [9.786, 8.64, 7.324], [1.144, 7.592, 8.954], [7.53, 5.58, 7.645], [8.826, 3.444, 6.43], [0.48, 1.343, 7.469], [0.002, 1.269, 5.909], [3.533, 9.895, 5.06], [2.028, 5.36, 10.094], [3.462, 3.5, 6.022], [7.404, 2.807, 5.959], [4.726, 8.61, 7.023], [8.807, 0.345, 8.47], [3.287, 2.171, 5.115], [4.444, 5.938, 16.014], [3.953, 1.818, 8.17], [10.054, 1.591, 12.595], [2.821, 0.724, 5.662], [1.143, 3.379, 11.542], [9.991, 2.781, 5.502], [3.844, 1.403, 12.513], [9.069, 2.975, 7.972], [7.207, 8.139, 12.139], [6.768, 6.92, 7.223], [9.789, 1.638, 8.529], [0.836, 6.633, 6.482], [0.433, 9.309, 14.191], [7.237, 9.408, 6.977], [4.015, 9.85, 10.799], [10.151, 1.895, 10.037], [8.064, 7.16, 11.171], [3.229, 7.18, 5.409], [1.272, 0.677, 5.148], [7.144, 4.47, 13.672], [5.362, 3.524, 15.582], [5.926, 8.598, 9.236], [4.21, 5.265, 20.136], [3.562, 7.393, 18.291], [9.034, 1.876, 20.342], [10.112, 5.38, 23.891], [2.054, 5.386, 23.93], [7.622, 3.637, 22.122], [2.327, 1.78, 17.995], [0.906, 0.13, 23.511], [8.051, 9.063, 16.594], [10.149, 3.629, 21.934], [2.056, 8.879, 23.931], [8.985, 7.201, 18.208], [4.856, 5.392, 23.872], [10.343, 0.235, 19.837], [3.487, 8.884, 22.396], [0.185, 3.89, 19.76], [2.359, 8.944, 18.68], [3.666, 8.92, 20.317], [4.858, 1.891, 23.874], [0.341, 10.44, 15.378], [10.148, 7.131, 21.934], [4.897, 7.136, 21.914], [0.98, 1.929, 19.646], [6.147, 8.912, 20.153], [8.74, 5.387, 22.418], [6.725, 3.93, 18.937], [8.739, 1.887, 22.418], [0.907, 7.132, 23.513], [7.625, 7.139, 22.123], [6.147, 0.14, 23.506], [4.856, 8.889, 23.87], [10.138, 9.268, 16.812], [0.908, 3.631, 23.513], [2.368, 0.132, 22.113], [4.896, 3.635, 21.918], [7.659, 0.383, 14.577], [3.519, 0.09, 18.306], [5.446, 8.869, 15.266], [6.149, 3.638, 23.505], [8.898, 0.173, 18.365], [6.532, 6.84, 18.756], [7.296, 5.389, 23.935], [3.718, 1.861, 20.265], [2.371, 3.635, 22.116], [10.112, 8.888, 23.89], [7.567, 8.71, 18.731], [6.925, 1.806, 16.921], [2.058, 1.881, 23.93], [6.104, 9.996, 17.933], [6.149, 7.139, 23.503], [8.995, 5.439, 20.205], [6.295, 1.645, 19.834], [4.847, 7.194, 19.779], [7.948, 5.416, 18.281], [9.263, 3.69, 18.25], [3.488, 1.884, 22.399], [7.299, 1.891, 23.94], [7.621, 0.141, 22.124], [4.978, 3.393, 19.813], [7.296, 8.89, 23.936], [3.487, 5.386, 22.398], [5.0, 0.076, 19.745], [2.368, 7.134, 22.111], [8.739, 8.89, 22.417], [9.792, 9.602, 13.097], [0.991, 0.005, 17.994], [1.817, 3.793, 18.294], [4.895, 0.137, 21.917], [10.116, 1.881, 23.887], [10.147, 0.128, 21.931], [10.374, 7.216, 19.776], [7.907, 2.127, 18.694], [0.996, 8.974, 20.185], [7.509, 9.755, 11.829], [0.27, 4.627, 15.016], [8.433, 0.514, 12.893], [1.904, 9.17, 13.52], [2.866, 1.698, 14.262], [4.947, 0.921, 15.779], [8.907, 6.475, 14.405], [7.448, 2.136, 12.392], [6.515, 10.153, 16.007], [2.989, 5.131, 17.249], [8.931, 8.875, 20.261], [7.147, 5.362, 16.407], [1.054, 5.657, 19.891], [3.64, 8.914, 14.434], [0.004, 8.04, 15.165], [2.133, 2.164, 16.07], [3.808, 4.721, 12.376], [5.414, 3.788, 11.699]]}, "structure_after_r2SCAN": {"cell_angstrom": [10.5, 10.5, 29.0], "elements": "Si O O O O O Si O O O O O Si Si O Si O O O Si O O O Si O Si Si Si O O Si Si O Si Si Si O O O Si Si O Si O O Si O O O O O Si O Si O O O O Si O Si O Si O O O O O O O O O O O O O O O Hf Hf O O O O O Hf Hf Hf Hf O O O O O O O Hf O Hf Hf O Hf O Hf Hf O O O O O Hf O O O O O O Hf O O O Hf O O Hf Hf O Hf O O Hf O Hf Hf O Hf O O O O O O Hf Hf O O Hg Ta O Hg O Hg O Ta Hg O O O Hg O O Hg O", "tags": "1101111100111111100001001000011101100010000010000010101010100010111001111112221212212121112122112122222122211121121221121211111222122122111222111111111111111111111", "positions_angstrom": [[0.584, 1.871, 11.355], [6.148, 5.366, 13.743], [5.498, 1.942, 7.629], [1.001, 7.936, 17.661], [10.133, 5.545, 11.192], [3.666, 7.303, 10.084], [2.444, 6.639, 9.262], [2.006, 5.512, 12.651], [8.62, 5.064, 6.529], [3.021, 6.167, 7.835], [1.758, 0.781, 11.134], [7.87, 4.316, 10.976], [4.803, 8.411, 10.426], [5.528, 2.321, 16.386], [7.6, 7.762, 13.651], [5.886, 5.158, 15.393], [5.595, 7.943, 11.775], [2.45, 4.68, 5.626], [6.457, 4.384, 7.858], [3.416, 8.642, 6.09], [3.221, 0.674, 7.269], [8.456, 5.833, 8.964], [1.993, 8.897, 6.886], [6.089, 3.212, 6.806], [4.564, 2.703, 17.672], [8.752, 9.887, 7.151], [2.376, 6.126, 6.32], [6.188, 8.374, 7.641], [5.011, 3.895, 5.803], [3.822, 1.637, 9.754], [1.134, 4.963, 11.382], [3.386, 0.73, 11.052], [9.232, 0.253, 5.852], [8.622, 5.676, 10.56], [6.931, 3.54, 12.039], [0.744, 7.982, 7.412], [3.233, 3.182, 7.622], [9.786, 8.64, 7.324], [1.155, 7.601, 8.957], [7.53, 5.58, 7.645], [8.826, 3.444, 6.43], [0.48, 1.343, 7.469], [0.002, 1.269, 5.909], [3.533, 9.895, 5.06], [1.954, 5.317, 10.032], [3.462, 3.5, 6.022], [7.404, 2.807, 5.959], [4.726, 8.61, 7.023], [8.807, 0.345, 8.47], [3.287, 2.171, 5.115], [4.578, 6.009, 15.79], [3.953, 1.818, 8.17], [10.098, 1.568, 12.585], [2.821, 0.724, 5.662], [1.193, 3.348, 11.556], [9.991, 2.781, 5.502], [3.932, 1.205, 12.494], [9.069, 2.975, 7.972], [7.213, 8.057, 12.132], [6.768, 6.92, 7.223], [9.789, 1.638, 8.529], [0.836, 6.633, 6.482], [0.538, 9.164, 13.978], [7.237, 9.408, 6.977], [3.992, 9.77, 10.706], [10.186, 1.886, 10.03], [7.996, 7.024, 11.167], [3.229, 7.18, 5.409], [1.272, 0.677, 5.148], [7.215, 4.366, 13.506], [5.481, 3.582, 15.419], [5.93, 8.525, 9.244], [4.391, 5.352, 19.949], [3.759, 7.479, 18.092], [9.227, 1.984, 20.139], [10.313, 5.459, 23.7], [2.256, 5.465, 23.739], [7.824, 3.717, 21.931], [2.443, 1.84, 17.805], [1.108, 0.209, 23.32], [8.161, 9.118, 16.443], [10.35, 3.708, 21.743], [2.257, 8.958, 23.739], [9.166, 7.298, 17.997], [5.057, 5.471, 23.681], [10.496, 0.283, 19.638], [3.688, 8.964, 22.205], [0.345, 3.943, 19.567], [2.533, 9.013, 18.48], [3.839, 9.005, 20.116], [5.059, 1.97, 23.683], [0.596, 10.293, 15.173], [10.35, 7.211, 21.743], [5.098, 7.216, 21.722], [1.147, 1.982, 19.447], [6.325, 9.002, 19.983], [8.941, 5.466, 22.227], [6.886, 4.02, 18.737], [8.94, 1.967, 22.227], [1.108, 7.211, 23.322], [7.826, 7.218, 21.932], [6.349, 0.219, 23.315], [5.057, 8.968, 23.679], [10.275, 9.194, 16.622], [1.109, 3.71, 23.322], [2.57, 0.211, 21.921], [5.098, 3.714, 21.726], [7.783, 0.387, 14.453], [3.65, 0.184, 18.127], [5.509, 8.919, 15.089], [6.35, 3.718, 23.314], [9.008, 0.241, 18.216], [6.721, 6.909, 18.599], [7.497, 5.468, 23.744], [3.9, 1.941, 20.084], [2.572, 3.714, 21.924], [10.313, 8.967, 23.699], [7.73, 8.799, 18.565], [7.057, 1.852, 16.752], [2.259, 1.96, 23.739], [6.205, 10.043, 17.764], [6.35, 7.218, 23.311], [9.165, 5.519, 19.993], [6.462, 1.731, 19.645], [5.027, 7.279, 19.589], [8.118, 5.499, 18.085], [9.425, 3.768, 18.04], [3.689, 1.963, 22.207], [7.5, 1.97, 23.749], [7.822, 0.22, 21.933], [5.142, 3.479, 19.62], [7.497, 8.97, 23.745], [3.688, 5.466, 22.207], [5.154, 0.164, 19.562], [2.569, 7.214, 21.92], [8.94, 8.969, 22.226], [9.888, 9.542, 12.92], [1.109, 0.039, 17.792], [1.985, 3.867, 18.124], [5.097, 0.217, 21.726], [10.317, 1.96, 23.696], [10.348, 0.207, 21.74], [10.56, 7.27, 19.59], [8.064, 2.206, 18.513], [1.178, 9.03, 19.986], [7.539, 9.643, 11.758], [0.21, 4.316, 15.017], [8.497, 0.439, 12.754], [1.978, 8.88, 13.286], [2.922, 1.673, 14.167], [5.06, 0.982, 15.609], [8.989, 6.308, 14.282], [7.482, 2.028, 12.221], [6.593, 10.173, 15.847], [3.143, 5.209, 17.062], [9.124, 8.944, 20.071], [7.271, 5.424, 16.212], [1.223, 5.708, 19.729], [3.726, 8.818, 14.21], [0.017, 7.952, 14.987], [2.128, 2.285, 15.898], [3.838, 4.68, 12.288], [5.396, 3.647, 11.637]]}, "run_times": ["melt and quench of 2 cells with the learned potential PET-MAD, 64 runs (163 atoms): 2,090 to 4,747 s each on 4 vCPUs (AMD EPYC, Intel Xeon).", "r²SCAN relaxation, 121 runs (163 atoms): 178 to 1,068 s each on 16 vCPUs (AMD EPYC, Intel Xeon).", "HSE06 single point, 3 runs (163 atoms): 569 to 988 s each on 16 vCPUs (AMD EPYC, Intel Xeon)."]}